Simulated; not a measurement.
{"formula": "NiCo2Mn3(PO4)6", "space_group": "P1", "property": "band gap and magnetic moments under pressure", "method": {"name": "r²SCAN+U (U = 2.4 eV on Ni, 2.3 eV on Co and 1.7 eV on Mn), from cells of slightly less and more volume with the shape and atoms relaxed, at 0 K", "program": "dft", "known_error": "In our tests of r²SCAN on nine mostly stiff crystals without moments, the gap's dE/d ln V was on average 1.0 eV from the measured one and its dE/dP 7 meV per GPa, though a soft crystal's error per GPa can be many times that, and those tests say nothing of a magnet's slopes."}, "notes": ["The remaining notes are on the crystal's structure and ground state.", "In our tests on oxides, the gap in r²SCAN with a U missed measured ones by 0.5 eV on average, and was about as often too wide as too narrow.", "r²SCAN+U can choose the wrong magnetic order, or give one to a crystal that really has none.", "With a U, an order of the d orbitals can distort a crystal far more than it really does."], "caution": "Some of these results are doubtful; see the notes after them.", "values": {"gap_slope_with_pressure_meV_per_GPa": null, "gap_slope_with_log_volume_eV": null, "least_direct_gap_slope_with_log_volume_eV": null, "log_moment_slope_with_log_volume": 0.35, "hydrostatic_bulk_modulus_GPa": 128}, "structure": {"cell": {"a": 8.328, "b": 8.332, "c": 8.332, "alpha": 60.5, "beta": 60.6, "gamma": 60.58}, "sites": [["Ni", "1a", 0, 0, 0], ["Co", "1a", 0.1379, 0.1398, 0.1355], ["Co", "1a", 0.6371, 0.6392, 0.6367], ["Mn", "1a", 0.2806, 0.2815, 0.2794], ["Mn", "1a", 0.4971, 0.4972, 0.4962], ["Mn", "1a", 0.7818, 0.7815, 0.7805], ["P", "1a", 0.1012, 0.6757, 0.3934], ["P", "1a", 0.1819, 0.5994, 0.8909], ["P", "1a", 0.3941, 0.1016, 0.6756], ["P", "1a", 0.598, 0.8924, 0.18], ["P", "1a", 0.6764, 0.3942, 0.101], ["P", "1a", 0.8922, 0.1817, 0.5971], ["O", "1a", 0.0143, 0.634, 0.835], ["O", "1a", 0.0626, 0.1892, 0.3971], ["O", "1a", 0.1019, 0.8696, 0.2319], ["O", "1a", 0.1309, 0.5149, 0.3318], ["O", "1a", 0.1654, 0.7581, 0.9371], ["O", "1a", 0.1889, 0.3999, 0.0617], ["O", "1a", 0.2326, 0.1011, 0.8699], ["O", "1a", 0.2504, 0.6146, 0.4846], ["O", "1a", 0.3325, 0.133, 0.5139], ["O", "1a", 0.3878, 0.5585, 0.73], ["O", "1a", 0.3989, 0.064, 0.186], ["O", "1a", 0.4845, 0.2503, 0.6175], ["O", "1a", 0.5148, 0.3334, 0.131], ["O", "1a", 0.5555, 0.7321, 0.3859], ["O", "1a", 0.5571, 0.8958, 0.6955], ["O", "1a", 0.6174, 0.4839, 0.2504], ["O", "1a", 0.6331, 0.8369, 0.0121], ["O", "1a", 0.6974, 0.5573, 0.8957], ["O", "1a", 0.7317, 0.3882, 0.5562], ["O", "1a", 0.7569, 0.9381, 0.1641], ["O", "1a", 0.8362, 0.0142, 0.6314], ["O", "1a", 0.87, 0.2316, 0.1022], ["O", "1a", 0.8959, 0.6953, 0.557], ["O", "1a", 0.9392, 0.1638, 0.756]], "relaxed_in": "r²SCAN+U (U = 2.4 eV on Ni, 2.3 eV on Co and 1.7 eV on Mn)", "starting_structure": "a calculated one from the Alexandria database"}, "ground_state": {"method": "r²SCAN+U", "program": "dft", "energy_above_hull_meV_per_atom": 38, "band_gap_eV": 0.85, "magnetic_order": "ferrimagnetic", "kind_of_order_is_decided_in_this_method": false}, "notes_on_the_results": {"notes": ["With 2% less and more volume (steps of 0.02 in ln V), and the shape and atoms relaxed, in the same magnetic order, the pressure changes by +2.49 and −2.63 GPa, which is a bulk modulus of 128 GPa. Each 1% of volume changes a by 0.33%, b by 0.32% and c by 0.33%, and the angles too.", "The r²SCAN+U gap changes by +121 meV when squeezed and by −95 meV when stretched. Those make no single slope. The squeezed side alone gives a dE/d ln V of −6.06 eV and the stretched side −4.76, and neither counts as a result.", "The least direct gap changes by +143 meV when squeezed and by −115 meV when stretched. Those make no single slope. The squeezed side alone gives a dE/d ln V of −7.15 eV and the stretched side −5.74, and neither counts as a result.", "The integral of the spin density's size, which is 0.50 μB per atom, changes by −0.61% when squeezed and by +0.77% when stretched, so d ln m/d ln V is 0.35. The net moment doesn't change.", "The remaining notes are on the crystal's structure and ground state.", "The crystal's structure is within 0.1 Å of space group R3.", "The crystal's relaxation began in space group R3 with 36 atoms in the primitive cell, and didn't keep that symmetry.", "The magnetic order is undecided, since the lowest states are too close to rank with confidence.", "The gap depends on the order: in r²SCAN+U and on the same k-points, another state, with opposed spins and no net moment, has a gap that is 0.31 eV wider."]}, "run_times": {"this_property": ["r²SCAN+U relaxation in a fixed cell, 11 runs (36 atoms, 5×5×5 k-mesh, spin-polarised): from 5.0 min (2 steps) to 29 min (6 steps) on 16 vCPUs, summing to 3.3 h.", "r²SCAN+U single point with band energies, 3 runs (36 atoms, 5×5×5 k-mesh, bands at 51 k-points, spin-polarised): 1.9 to 6.9 min each on 16 vCPUs (Intel Xeon), summing to 13 min.", "Together these used 56 vCPU-hours."]}}